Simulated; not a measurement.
{"formula": "TaNb2Mn3", "space_group": "P4/mmm", "property": "surface energy and work function", "of": {"face": "(1 0 0)", "termination": "half a plane of Mn, with TaNb2 at 1.52 Å beneath it as cut"}, "method": {"name": "r²SCAN on a slab", "program": "dft", "known_error": "In our r²SCAN tests, work functions were 0.2 eV too low on average and up to 0.7 (37 faces of 16 crystals), and five elements' mean surface energies within 21% of measurement; compounds' are untested."}, "notes": ["The slab has no spin, so any moment that Mn would take up at the face is left out.", "The surface stress is rough: in our test on one face of a metal, it went from 0.8 to 1.9 N/m with the mesh and the thickness.", "The cut leaves half of one plane on each side, and a face that ends in a whole plane can have very different values.", "The slab is bare and stoichiometric. A learned potential (PET-OMat) chose its cut and starting positions, from which r²SCAN relaxed it. A reconstruction may have been missed, and no other thickness was tried.", "The values leave out spin–orbit coupling."], "structure": {"cell": {"a": 3.049, "c": 9.15}, "sites": [["Ta", "1a", 0, 0, 0], ["Nb", "2g", 0, 0, 0.3332], ["Mn", "1d", 0.5, 0.5, 0.5], ["Mn", "2h", 0.5, 0.5, 0.1662]], "relaxed_in": "r²SCAN", "starting_structure": "a calculated one from the Alexandria database", "slab": {"atoms": 60, "thickness_A": 15.2, "surface_cell": {"a": 3.05, "b": 18.3, "gamma": 90.0}}}, "values": {"surface_energy_J_per_m2": 3.56, "work_function_eV": 3.96, "tensile_surface_stress_averaged_over_directions_N_per_m": 2.8, "outer_atoms_move_out_from_slab_middle_A": {"Mn": -0.28}}, "ground_state": {"method": "r²SCAN", "program": "dft", "energy_above_hull_meV_per_atom": 33, "magnetic_order": "none"}, "notes_on_the_results": {"notes": ["The cut breaks 28.7 Nb–Mn (2.64 Å), 14.3 Mn–Mn (3.04 to 3.05 Å), 14.3 Ta–Mn (2.64 Å), 7.2 Nb–Nb (3.05 Å) and 3.6 Ta–Ta (3.05 Å) bonds per nm², for the two new faces together.", "Another cut of this face gives 3.69 J/m², as the mean of its two sides."]}, "run_times": {"this_property": ["The learned potential PET-OMat, first guess at the structure, which DFT may not use (6 atoms): 6 s on 4 vCPUs (AMD EPYC).", "The learned potential PET-OMat, screening and relaxations of candidate slabs, 3 runs (at most 112 atoms): from 20 s (1 face) to 3.0 min (14 faces) on 16 vCPUs, summing to 4.3 min.", "r²SCAN relaxation in a fixed cell, 5 runs (cell with vacuum): from 32 s (12 atoms, 144 k-points, 5 steps) to 1.9 min (60 atoms, 24 k-points, 7 steps) on 16 vCPUs (Intel Xeon), summing to 5.6 min.", "r²SCAN single point, 4 runs: from 14 s (12 atoms, 1,188 k-points) to 48 s (60 atoms, 54 k-points, cell with vacuum) on 16 vCPUs (AMD EPYC), summing to 2.0 min.", "r²SCAN single point, 5 runs: from 38 s (6 atoms, 2,592 k-points) to 1.7 min (6 atoms, 2,790 k-points) on 4 vCPUs (Intel Xeon), summing to 6.1 min.", "Together these used 3.6 vCPU-hours.", "These runs were for 5 cuts of its faces together."]}}